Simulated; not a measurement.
{"formula": "CuAl5Se8", "space_group": "C2", "property": "large polarons", "method": {"name": "r²SCAN, by Fröhlich's model and Feynman's solution of it, from the band masses, the Born charges and the vibrations at Γ", "program": "dft", "known_error": "In our tests on six simple semiconductors and halides, the electrons' coupling lay within 20% of the value that follows from measurements in five (listed by Devreese, arXiv:cond-mat/0004497) and was half of it in CuCl (whose measured phonon we took from memory), and holes, edges of d or f bands and compounds of Pb, Bi or Po weren't tested."}, "notes": ["Spin–orbit coupling is left out. Where an edge is made of the levels of Se, other than s levels, it can change that carrier's mass severalfold, and the other values change with the mass.", "Masses are in electron masses, at the polar phonons' energy from each band edge, and α is the Fröhlich coupling. The model leaves out short-range forces, which can trap a carrier whatever its α.", "Here k is in the reciprocal vectors of the cell that is given.", "The remaining notes are on the crystal's structure and ground state.", "r²SCAN puts Cu's and Ag's filled d levels too high, so such a compound's gap is typically 0.6 to 1.1 eV too narrow, and can close."], "values": {"electron_frohlich_coupling": 0.491, "electron_polaron_binding_meV": 20, "electron_polaron_mass_m_e": 0.28, "hole_frohlich_coupling": null, "hole_polaron_binding_meV": null, "hole_polaron_mass_m_e": null, "mean_longitudinal_polar_phonon_meV": 40}, "structure": {"cell": {"a": 7.825, "b": 10.919, "c": 7.829, "beta": 90.22}, "sites": [["Cu", "2a", 0, 0, 0], ["Al", "2a", 0, 0.5138, 0], ["Al", "2b", 0, 0.502, 0.5], ["Al", "2b", 0, 0.9884, 0.5], ["Al", "4c", 0.2379, 0.7514, 0.2439], ["Se", "4c", 0.0023, 0.3729, 0.2481], ["Se", "4c", 0.0131, 0.8698, 0.7503], ["Se", "4c", 0.2462, 0.1287, 0.4942], ["Se", "4c", 0.2479, 0.1322, 0.0074]], "relaxed_in": "r²SCAN", "starting_structure": "a guess, made by putting other elements into another crystal's structure, and relaxing or resizing it with learned potentials"}, "ground_state": {"method": "r²SCAN", "program": "dft", "energy_above_hull_meV_per_atom": 0, "magnetic_order": "none"}, "notes_on_the_results": {"notes": ["ε∞ is 5.91 and ε₀ is 8.37, and 1/ε∞ − 1/ε₀, as a mean over directions, is 0.0497. The longitudinal polar modes that screen most lie between 21 and 52 meV.", "Electrons, at Γ: the conductivity mass is 0.26, and α uses ⟨√m⟩² = 0.27. Summed over the polar modes, α is 0.49, and with a mean phonon of 40 meV the length √(ħ/2mω) is 18.7 Å. The polaron is bound by 19.7 meV, and its mass is 0.28.", "Holes, at the zone-boundary point k = (0, 0, 0.5): the conductivity mass is 1.1, and α uses ⟨√m⟩² = 1.9. Summed over the polar modes, α is 1.31, and with a mean phonon of 40 meV the length √(ħ/2mω) is 7.1 Å. The polaron is bound by 53.0 meV, and its mass is 1.5. With the band's anisotropy, the coupling is taken to add to the polaron's mass as α = 1.72 would in a round band. By direction and band, the masses run from about 0.48 to 14 or more, so one mass stands for them only roughly. None of these numbers for the holes counts as a value, since in r²SCAN another valley at Γ, or a flat stretch of the band, lies within 0.05 eV of their edge, and the model leaves that out."]}, "run_times": {"this_property": ["r²SCAN DFPT Γ-point phonons, permittivity and Born charges with their ground state (14 atoms, 48 k-points, further k-points of its own for the field's response): 2.6 min on 16 vCPUs (Intel Xeon).", "r²SCAN single point with band energies, 2 runs (14 atoms, 30 k-points, bands at 105 k-points): 27 to 30 s each on 16 vCPUs (Intel Xeon).", "r²SCAN single point with band energies, 3 runs (14 atoms, 30 k-points): from 22 s (bands at 5 k-points) to 44 s (bands at 28 k-points) on 4 vCPUs (Intel Xeon), summing to 99 s.", "Together these used 64 vCPU-minutes."]}}